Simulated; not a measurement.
{"formula": "Sr5Mg4Ga", "space_group": "P4/mmm", "property": "electric field gradients and quadrupole couplings", "method": {"name": "r²SCAN", "program": "dft", "known_error": "In our tests on 74 crystals, 83 quadrupole couplings of various elements lay typically 10% from the measured ones, and within 25% four times in five, though small ones can be far off."}, "notes": ["The gradients are for atoms at rest. Vzz is the tensor's principal value of largest size. A coupling is the size of eQVzz/h, for the isotope's tabulated quadrupole moment Q (Stone, IAEA, INDC(NDS)-0833, 2021). A site's number counts its element's sites in the structure's order."], "caution": "Some of these results are doubtful; see the notes after them.", "structure": {"cell": {"a": 4.067, "c": 21.231}, "sites": [["Sr", "1a", 0, 0, 0], ["Sr", "2g", 0, 0, 0.2066], ["Sr", "2g", 0, 0, 0.4136], ["Mg", "2h", 0.5, 0.5, 0.1029], ["Mg", "2h", 0.5, 0.5, 0.3091], ["Ga", "1d", 0.5, 0.5, 0.5]], "relaxed_in": "r²SCAN", "starting_structure": "a calculated one from the Alexandria database"}, "values": {"sites": {"Sr1": {"Vzz_1e21_V_per_m2": -1.31, "asymmetry": 0.0, "isotope": "87Sr", "quadrupole_coupling_size_MHz": 9.68, "highest_NQR_line_MHz": 1.61}, "Sr2": {"Vzz_1e21_V_per_m2": -1.72, "asymmetry": 0.0, "isotope": "87Sr", "quadrupole_coupling_size_MHz": 12.7, "highest_NQR_line_MHz": 2.11}, "Sr3": {"Vzz_1e21_V_per_m2": 1.06, "asymmetry": 0.0, "isotope": "87Sr", "quadrupole_coupling_size_MHz": 7.84, "highest_NQR_line_MHz": 1.31}, "Mg1": {"Vzz_1e21_V_per_m2": -0.06, "asymmetry": 0.0, "isotope": "25Mg", "quadrupole_coupling_size_MHz": 0.306, "highest_NQR_line_MHz": 0.092}, "Mg2": {"Vzz_1e21_V_per_m2": 0.18, "asymmetry": 0.0, "isotope": "25Mg", "quadrupole_coupling_size_MHz": 0.859, "highest_NQR_line_MHz": 0.258}, "Ga": {"Vzz_1e21_V_per_m2": -1.97, "asymmetry": 0.0, "Vzz_axis": "along c", "isotope": "69Ga", "quadrupole_coupling_size_MHz": 8.15, "highest_NQR_line_MHz": 4.07}}}, "ground_state": {"method": "r²SCAN", "program": "dft", "energy_above_hull_meV_per_atom": 54, "magnetic_order": "none"}, "notes_on_the_results": {"notes": ["At Ga, a coarser mesh of k-points changes the gradient by 17%.", "By Löwdin's projections, Ga's p orbital along the axis of Vzz holds 0.90 electrons, and the two across it 0.71 each on average. These counts move charge from anions to cations, so they compare only between sites with like neighbours, and to about 0.03 electron. In our tests an imbalance of under 0.2 electron followed the gradient poorly.", "At Sr1, Sr2, Sr3, Mg1 and Mg2, a coarser mesh of k-points may change the gradient by up to a quarter, or by 0.04 × 10²¹ V/m² where it is small."]}, "run_times": {"this_property": ["r²SCAN single point with electric field gradients, 2 runs (10 atoms): 9 s (512 k-points) and 14 s (1,176 k-points) on 16 vCPUs (AMD EPYC).", "r²SCAN single point (10 atoms, 288 k-points): 38 s on 4 vCPUs (AMD EPYC).", "Together these used 8.7 vCPU-minutes."]}}